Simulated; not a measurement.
{"formula": "Ni1.5Co0.5GeO4", "space_group": "Fd-3m", "property": "random alloy", "of": {"alloy": "(Ni1-xCox)2GeO4", "x": 0.25}, "method": {"name": "r²SCAN+U (U = 2.3 eV on Co and 2.4 eV on Ni) on a special quasirandom cell of 56 atoms, at 0 K and without the entropy of mixing; the gap is HSE06's without spin–orbit coupling, from that cell's highest filled level to its lowest empty one", "program": "The DFT code, and icet 4.0 for the arrangement", "known_error": "In our tests on 44 magnetic insulators of 3d metals, HSE06 missed the measured gap, mostly an edge of absorption, by 0.7 eV on average, and was usually too wide."}, "notes": ["The gap is that of one small arrangement, whose outermost levels may lie on a few atoms, so it can differ in a larger cell.", "r²SCAN+U can choose the wrong magnetic order for an end member, or give one to a crystal that really has none.", "The cell holds only 4 Co atoms, so it is a rough stand-in for a random alloy.", "The distances are means over each shared site's 6 nearest atoms.", "The formation energy is relative to Co's fitted energy, Ni's fitted energy, diamond Ge and O₂'s fitted energy."], "caution": "Some of these results are doubtful; see the notes after them.", "structure": {"origin_choice": 2, "cell": {"a": 8.263}, "sites": [[{"Ni": 0.75, "Co": 0.25}, "16c", 0, 0, 0], ["Ge", "8b", 0.375, 0.375, 0.375], ["O", "32e", 0.2506, 0.2506, 0.2506]], "relaxed_in": "r²SCAN+U", "starting_structure": "one between the relaxed Ni2GeO4 and Co2GeO4, both begun in the structure of Ni2GeO4, which is a calculated one from the Materials Project"}, "values": {"band_gap_eV": 3.46, "mixing_energy_meV_per_atom": 1.1, "interaction_parameter_eV_per_shared_site": 0.02, "formation_energy_eV_per_atom": -1.586, "net_spin_moment_μB_per_atom": 0.0, "mean_sizes_of_spin_moments_in_atomic_spheres_μB": {"Co": 2.61, "Ni": 1.7, "O": 0.07}, "density_g_per_cm3": 5.98, "volume_Å3_per_atom": 10.08, "volume_above_vegards_law_percent": 0.0, "mean_nearest_neighbour_distances_Å": {"Ni–O": 2.07, "Co–O": 2.09}}, "ground_state": {"method": "r²SCAN+U", "program": "dft", "energy_above_hull_meV_per_atom": 9}, "notes_on_the_results": {"notes": ["Those differ slightly, which adds to the error of any difference between the runs, and can by itself fail a check.", "Among measured and predicted phases the hull is of Ni2GeO4 (Fd-3m) and NiCoGeO4 (P4_122), and lies 8 meV per atom below the end members in this structure, from which the mixing energy is taken.", "The cell's spins were started in the antiferromagnetic order that was found for Ni2GeO4, with its ions' orbitals filled as in the end members. Another cell, which was started in Co2GeO4's order, gave a mixing energy of 1.8 meV per atom, at x = 0.25. No other start was tried, so a lower state may exist, and a real alloy's spins may be disordered. The mixing energy is taken from each end member's own lowest state, which for Co2GeO4 is ferromagnetic.", "The structure is the supercell's average, in Ni2GeO4's symmetry, and the atoms lie up to 0.03 Å from its sites. A learned potential took the relaxation's first steps, and DFT finished it."]}, "run_times": {"this_property": ["r²SCAN+U single point, 10 runs: from 4 s (14 atoms, 4×4×4 k-mesh, spin-polarised) to 78 s (28 atoms, 216 k-points, spin-polarised) on 4 vCPUs, summing to 3.8 min.", "r²SCAN+U relaxation (14 atoms, 4×4×4 k-mesh, spin-polarised, 5 steps): 8 s on 4 vCPUs (Intel Xeon 6975P-C).", "r²SCAN+U single point with band energies (28 atoms, 216 k-points, bands at 64 k-points, spin-polarised): 4 s on one H100 GPU.", "r²SCAN+U single point with band energies (28 atoms, 216 k-points, bands at 6 k-points, spin-polarised): 54 s on 4 vCPUs (AMD EPYC 9R45).", "The learned potential PET-OMat, first guess at the structure, which DFT may not use (14 atoms): 10 s on 4 vCPUs (AMD EPYC).", "r²SCAN+U single point (14 atoms, 4×4×4 k-mesh, spin-polarised): 12 s on 4 vCPUs (AMD EPYC).", "r²SCAN+U search for the lowest filling of the orbitals, 3 runs (14 atoms, 16 k-points, spin-polarised, light settings): 19 s to 6.0 min each on 4 vCPUs (AMD EPYC), summing to 7.7 min.", "r²SCAN+U single point, 16 runs (14 atoms): from 10 s to 27 s (both of those: 4×4×4 k-mesh, spin-polarised) on 4 vCPUs (AMD EPYC), summing to 4.6 min.", "r²SCAN+U single point, 9 runs (spin-polarised): from 13 s (28 atoms, 32 k-points, light settings) to 5.2 min (56 atoms, 96 k-points) on 16 vCPUs (AMD EPYC), summing to 12 min.", "r²SCAN+U relaxation (14 atoms, 4×4×4 k-mesh, spin-polarised, 6 steps): 30 s on 4 vCPUs (AMD EPYC).", "r²SCAN+U relaxation, 7 runs (spin-polarised): from 11 s (14 atoms, 4×4×4 k-mesh, 4 steps) to 2.8 min (56 atoms, 3×3×3 k-mesh, 4 steps) on 16 vCPUs (AMD EPYC), summing to 7.8 min.", "r²SCAN+U single point with band energies, 4 runs (spin-polarised): from 14 s (14 atoms, 300 k-points, bands at 5 k-points) to 7.3 min (56 atoms, 96 k-points, bands at 96 k-points) on 16 vCPUs (AMD EPYC), summing to 14 min.", "The learned potential PET-OMat, relaxations of the shaken end members, with the choice of their supercell, 2 runs (56 atoms): 39 to 45 s each on 4 vCPUs (AMD EPYC).", "icet and the learned potential PET-OMat, search for a special quasirandom structure, and its relaxation to start DFT from, 2 runs (56 atoms): 65 to 67 s each on 4 vCPUs (AMD EPYC).", "HSE06 single point (56 atoms, 12 k-points, spin-polarised): 6.7 min on 16 vCPUs (AMD EPYC).", "Together these used 12 vCPU-hours and 4 s of an H100.", "Its runs, timed or not, include those on its pure end members."]}}